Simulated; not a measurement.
{"film": "amorphous In–Zn oxide (In:Zn = 1:2)", "defect": "one Cl in place of an O", "series": "Cl atoms in place of O in amorphous In–Zn oxide (In:Zn = 1:2), from site to site", "method": "Plane-wave PAW DFT in our DFT code, at the one k-point (¼, ¼, ¼) and at the film's own fixed lattice. r²SCAN found the structures, with the middle of a smooth cutoff at 330 eV in the searches and then at 540 eV. HSE06, DD-PBE0 and HISS are single points at those structures, at 510 eV. DD-PBE0 has 1/ε∞ = 0.249 of exact exchange, by the film's calculated ε∞, and HISS is a double range-separated hybrid. An even number of electrons was relaxed without spin, and then tested for a lower magnetic state in r²SCAN, but not in the hybrids. \"HSE06, relaxed\" is no single point, but has each structure converged again in HSE06. At each charge DFT relaxed starting structures about the site. Where a first round of those gave a form of the wanted sort, with an even number of electrons, a learned potential proposed more. The lowest form of that sort was taken, which needn't be the lowest in the cell. Where hops were searched, it then settled, step by step, into any lower minimum that it reaches with its charge kept, either over less than 0.2 eV or, if that minimum is no hop away, by a way no higher than its lowest hop. The film wasn't annealed about it. At +1 it's the ion Cl⁻ at the chosen O's site, or within 2.5 Å of it. At −1, r²SCAN searched for a form that traps two further electrons on metals, of which one lies within 4.2 Å of that site or of the ion. Where there is none, or the level (+1/−1) lies over the conduction edge, it's a shallow donor as far as this search shows, and any such trap is at most metastable. Its starts had the ion at or beside its site, so that form and level are for an ion that has had no time to diffuse away. Parting into a neutral vacancy and a distant ion is often lower, and is estimated apart, where both were calculated. That adds the vacancy's formation energy to that of the added ion that is its cell's lowest in r²SCAN, with no interaction or barrier. Charge 0 wasn't searched, since all three traps of one electron that we tested gave it to the band in a larger cell. A formation energy has the Fermi level at the same method's conduction edge, counts Cl from ½Cl₂ and O from ½O₂ at rest, and has Kumagai and Oba's correction for a charge's images. A level (q/q′) is the Fermi level at which those charges' lowest forms tie. Unless they say otherwise, levels are counted from the same method's conduction edge in the perfect cell, with its atoms at rest, so a positive one is in the band. The valence edge is that cell's highest filled level, and a level under it means that the holes would rather be in the band. Two charges' forms may lie at different places, and what is calculated from both then includes the energy of that move. The edges are from a 2×2×2 mesh through Γ. Electrons that spread over more than a quarter of the atoms are the band's, and give no value. Atoms' charges and spins, lengths and harmonic wavenumbers are r²SCAN's, the last with all but the defect's own atoms held. A free energy adds the ideal gases, those atoms' modes and an O₂'s spin states, less the chosen O's three modes for each O of the film that those atoms include or replace, and no other change in the film's vibrations or edges. To see whether the glass itself had relaxed, each of r²SCAN's forms was undone and relaxed, which can miss a gain. A form one hop away wasn't, and may include one. It's the end of a hop that was recorded, and others may end lower. In, Ga and Zn count as bonded to O, F or N within 2.65, 2.35 and 2.5 Å, and to Cl within 0.35 more. Two anions are bonded within 2.1 Å, or 2.3 with Cl. A metal's count of O leaves out an added O₂. Its bond to O is broken or made if it passes that length by 0.15 Å on both sides. Coordinates are in Å from the middle of the defect's anions, or from the O that has most of a lone hole, as are a form's distances to the chosen site and to other forms. The film's change leaves out any atom that is added or taken out, with its bonds.", "film's_making": "The film is modelled by 7 cubic, periodic and stoichiometric cells of 156 atoms, with no surface and no hydrogen of their own. A learned potential cooled each from a melt, at 10 K/ps from 1,900 to 700 K, at no pressure. 1 more of this film's cells was dropped for beginning to crystallise. r²SCAN relaxed the cells to zero pressure, though a cube keeps a shear stress of about 1 GPa, and aged them: it put a vacancy (neutral, and +2) or a proton at each O, or a hydride beside each metal atom, relaxed, undid that and relaxed again, and kept any form that was over 0.04 eV lower with no O–O or metal–metal bond. A wider search can still find lower ones. A sputtered or ALD film isn't made so, and its structure may differ.", "known_errors": "At 30 sites of ten such defects in three compositions, r²SCAN's search was repeated with up to twice the starts and other random shakes. Of their 55 forms, 51 kept their energy within 0.05 eV. The other four differed by 0.3 to 0.5 eV (20 to 35% of r²SCAN's mean gap), two each way, so a search can miss a lower form. The two that fell were among the five traps beside F or Cl, so the level (+1/−1) may well be too high, there by 0.15 eV. In cells four times as large, relaxed again in r²SCAN at the lower cutoff and with no new search, 55 formation energies moved by 0.13 eV, and 39 levels by 0.12 (root mean squares; both about 9% of that gap). Those of charged added O, of two holes and of two trapped electrons moved by up to 0.5. At the same structures, 16 r²SCAN levels differed in VASP by 0.04 eV, and 47 formation energies by 0.08 (root mean squares; 3 and 6% of that gap). At 15 sites this defect's formation energy at +1 was higher there, by 0.13 eV (9%) on average, for a reason that we haven't traced. From each method's conduction edge, 27 two-electron levels of added O, and of N, F or Cl in an O's place, lay on average 0.60 eV higher in r²SCAN than in the RPA with G₀W₀'s edge, and 0.42 higher in HSE06 (20 and 14% of G₀W₀'s gap). DD-PBE0's and HISS's differed from the RPA's by 2 and 4% of it (root mean squares).", "lab_check": "No energy or level of this defect in an amorphous film was compared with a measurement, so those and their trends with composition are unchecked. In crystals, the enthalpies of making ZnCl₂, GaCl₃ and InCl₃ from their metals' oxides and Cl₂, with O₂ given off, were compared with measured ones, at 298 K and with r²SCAN's harmonic modes. HSE06's were 0.06 eV off for each Cl (a root mean square; 25% of these small enthalpies), within our bar of 0.2 eV, r²SCAN's 28%, DD-PBE0's 24% and HISS's 9%. HSE06's changes between metals were off by 12% of the measured changes, within our bar of 50%. None has dispersion, which would lower these open crystals, so errors may cancel there. HSE06's gap of amorphous InGaZnO₄ is 21% under measured ones, and DD-PBE0's and HISS's are 8 to 9% over.", "cell": {"atoms": "In24 Zn48 O84", "side_Å": 12.46, "film's_density_g/cm³": 6.17}, "site": "cell 1, site 154 (In2Zn2), an O that was chosen at random, apart from its cell's others", "that_O_in_the_perfect_film": {"its_metals_(and_how_many_O_each_has)": "Zn at 2.02 Å (4 O), Zn at 2.04 Å (4 O), In at 2.09 Å (5 O), In at 2.16 Å (6 O)", "Bader_charge_e": -1.29, "electron's_potential_energy_over_the_mean_at_O_eV": -0.03, "atoms_within_3.5_Å_of_it_xyz": "O 0.00 0.00 0.00; Zn 1.59 -1.10 -0.57; Zn -0.84 -1.72 0.69; In -1.02 1.06 -1.48; In 1.25 1.25 1.24; O 1.02 -2.28 0.89; O -2.69 1.00 -0.16; O 2.94 -0.08 0.38; O 0.65 0.24 3.03; O 1.65 2.57 -0.65; O 0.53 0.92 -2.95; O -0.14 2.85 1.43; O -1.80 -0.54 -2.73; O 1.72 -1.56 -2.42; O -2.58 -2.20 0.10; O -1.18 -1.84 2.71"}, "cell's_gap_eV": {"r²SCAN": 0.96, "HSE06": 2.05, "DD-PBE0": 2.73, "HISS": 2.94, "HSE06, relaxed": 2.13}, "calculated_static_permittivity_in_the_correction": 14.1, "charges": [{"charge": "+1", "starting_structures": "22", "it_is": "a chloride ion", "its_anions": [{"atom": "Cl", "its_metals_(and_how_many_O_each_has)": "Zn at 2.42 Å (3 O), In at 2.50 Å (4 O), In at 2.56 Å (5 O), Zn at 2.75 Å (4 O)", "Bader_charge_e": -0.66}], "from_the_chosen_site_Å": 0.3, "film's_change": {"furthest_move": "Zn by 0.98 Å", "move_over_0.5_Å": "1 Zn", "bonds_broken": "1 Zn–O", "bonds_made": "1 Zn–O"}, "atoms_within_3.5_Å_xyz": "Cl 0.00 0.00 0.00; Zn 2.01 -1.22 -0.55; In -1.00 1.36 -1.85; In 1.65 1.50 1.26; Zn -0.61 -2.56 0.77; O -2.49 1.17 -0.34; O 1.34 -2.30 0.88; O 0.93 0.40 2.96; Zn -3.04 -0.44 0.71; O 3.16 0.05 0.36; O -2.36 -2.18 0.05; O 0.75 1.08 -3.00; O 0.13 3.00 1.37; O -1.61 -0.42 -2.87; O -0.88 -1.83 2.67; O 1.95 2.73 -0.67; Zn -1.28 0.15 3.18; O 1.99 -1.42 -2.44; Zn -1.98 2.69 0.94", "its_own_atoms'_wavenumbers_cm⁻¹": [314, 214, 177], "formation_energy_eV": {"r²SCAN": 1.18, "HSE06": 1.43, "DD-PBE0": 1.73, "HISS": 1.87, "HSE06, relaxed": 1.46}, "of_which_the_images'_correction_in_r²SCAN_eV": 0.1, "to_add_for_a_free_energy_eV": {"against": "1 bar of Cl₂ and 0.2 bar of O₂", "100 °C": -0.03, "250 °C": -0.05}}, {"charge": "−1", "starting_structures": "42, of which 32 shared their charge with a band, or had no bond to hold it", "it_is": "a chloride ion, with two electrons trapped near it", "its_anions": [{"atom": "Cl", "its_metals_(and_how_many_O_each_has)": "Zn at 2.37 Å (3 O), In at 2.60 Å (5 O), In at 2.67 Å (4 O), Zn at 2.75 Å (4 O)", "Bader_charge_e": -0.67}], "trapped_electrons": {"of_the_highest_filled_level": "In with 4 O has 18% (and gains 0.69 e), Zn with 3 O has 13% (and gains 0.30 e)", "closest_of_those_metals": "In–Zn at 2.63 Å, against 3.21 in the perfect film"}, "from_the_chosen_site_Å": 0.33, "film's_change": {"furthest_move": "O by 2.04 Å", "move_over_0.5_Å": "2 O, 5 Zn and 1 In", "bonds_broken": "1 In–O and 5 Zn–O", "bonds_made": "1 In–O and 2 Zn–O"}, "atoms_within_3.5_Å_xyz": "Cl 0.00 0.00 0.00; Zn 2.00 -1.23 -0.32; In 1.62 1.43 1.45; In -1.29 1.21 -2.00; O -2.54 1.02 -0.07; Zn -0.60 -2.54 0.86; O 1.34 -2.31 1.10; O 0.76 1.02 -2.84; O 3.12 0.02 0.66; Zn -3.07 -0.49 1.05; O -2.42 -2.22 0.27; O 0.11 2.93 1.53; O 0.94 0.33 3.16; Zn -1.93 2.52 1.07; O 1.99 2.67 -0.48; O 2.13 -1.53 -2.18; O -0.90 -1.85 2.81", "its_own_atoms'_wavenumbers_cm⁻¹": [289, 184, 169], "trapped_electrons'_Kohn–Sham_level_from_the_conduction_edge_eV": {"r²SCAN": 0.14, "HSE06": -0.35, "DD-PBE0": -0.99, "HISS": -0.77, "HSE06, relaxed": -0.54}, "formation_energy_eV": {"r²SCAN": 4.0, "HSE06": 3.99, "DD-PBE0": 3.69, "HISS": 3.81, "HSE06, relaxed": 3.93}, "of_which_the_images'_correction_in_r²SCAN_eV": 0.04, "to_add_for_a_free_energy_eV": {"against": "1 bar of Cl₂ and 0.2 bar of O₂"}}], "between_the_charges'_forms_in_r²SCAN_Å": {"+1 and −1": 0.2}, "levels_from_the_conduction_edge_eV": {"(+1/−1)": {"r²SCAN": 1.41, "HSE06": 1.28, "DD-PBE0": 0.98, "HISS": 0.97, "HSE06, relaxed": 1.24}}, "stablest_of_these_charges_at_the_conduction_edge,_before_any_hop": {"r²SCAN": "+1", "HSE06": "+1", "DD-PBE0": "+1", "HISS": "+1", "HSE06, relaxed": "+1"}, "those_methods_agree_on_it": true, "formation_energy_of_this_site's_bare_vacancy,_before_any_settling_elsewhere,_by_charge_eV": {"+2": {"r²SCAN": 2.53, "HSE06": 2.57, "DD-PBE0": 3.18, "HISS": 3.58, "HSE06, relaxed": 2.66}, "0": {"r²SCAN": 3.34, "HSE06": 3.1, "DD-PBE0": 3.12, "HISS": 3.54, "HSE06, relaxed": 3.1}}, "energy_of_filling_it_from_½Cl₂,_with_electrons_at_the_conduction_edge_eV": {"from charge 0 to +1": {"r²SCAN": -2.16, "HSE06": -1.67, "DD-PBE0": -1.39, "HISS": -1.67, "HSE06, relaxed": -1.64}, "from charge +2 to +1": {"r²SCAN": -1.35, "HSE06": -1.13, "DD-PBE0": -1.46, "HISS": -1.71, "HSE06, relaxed": -1.2}}, "if_it_parts_into_that_vacancy_and_a_distant_ion": {"added_ions_compared_in_this_cell": 1, "formation_energy_of_the_lowest_at_−1_eV": {"r²SCAN": -0.99, "HSE06": -0.91, "DD-PBE0": -1.23, "HISS": -1.71, "HSE06, relaxed": -0.95}, "its_sum_with_the_neutral_vacancy's_eV": {"r²SCAN": 2.35, "HSE06": 2.19, "DD-PBE0": 1.89, "HISS": 1.83, "HSE06, relaxed": 2.15}, "that_sum_over_the_searched_form_at_−1_eV": {"r²SCAN": -1.65, "HSE06": -1.79, "DD-PBE0": -1.8, "HISS": -1.98, "HSE06, relaxed": -1.79}, "level_(+1/−1)_with_that_sum,_from_the_conduction_edge_eV": {"r²SCAN": 0.59, "HSE06": 0.38, "DD-PBE0": 0.08, "HISS": -0.02, "HSE06, relaxed": 0.35}, "note": "The bare vacancy is shallow in r²SCAN, so the band may take its electrons."}, "notes": ["At charge −1, in r²SCAN, the highest filled level lies over the conduction edge or within 0.3 eV of it, so in a larger cell the band may take its electrons.", "In r²SCAN, HSE06, DD-PBE0, HISS and relaxed HSE06 it's a shallow donor here, unless the ion can leave its site behind, and this form at −1 is at most metastable."], "note_on_the_runs": "A run of rough relaxations has up to four, with the time of all and the steps of the longest.", "run_times": ["rough r²SCAN relaxations of a search, in our DFT code, 28 runs (156 atoms): 102 to 3,187 s each on 4 vCPUs (AMD EPYC, Intel Xeon).", "relaxations with a learned potential, and not DFT (156 atoms): 6 s on one shared H100.", "r²SCAN relaxation and single point, in our DFT code, 3 runs (156 atoms): 155 to 339 s each on 8 vCPUs (AMD EPYC, Intel Xeon).", "single points in HSE06, DD-PBE0, HISS, with the search for lower states, in our DFT code, 2 runs (156 atoms): 41 to 57 s each on one H100.", "HSE06 relaxation and single point, in our DFT code, 2 runs (156 atoms): 22 to 23 s each on one H100.", "r²SCAN force constants by finite differences, in our DFT code, 3 runs (156 atoms): 137 to 386 s each on 8 vCPUs (AMD EPYC, Intel Xeon).", "the molecule Cl₂ in each method, with its modes, in our DFT code (2 atoms): 147 s on 8 vCPUs (AMD EPYC).", "the molecule O₂ in each method, in our DFT code (2 atoms): 65 s on one H200.", "rough r²SCAN relaxations of a search, in our DFT code (156 atoms): 11 s on one H200.", "r²SCAN relaxation and single point, in our DFT code (156 atoms): 20 s on one H200.", "single points in HSE06, DD-PBE0, HISS, with the search for lower states, in our DFT code (156 atoms): 81 s on one H200.", "HSE06 relaxation and single point, in our DFT code (156 atoms): 23 s on one H200.", "single points in r²SCAN, HSE06, DD-PBE0, HISS, with the search for lower states, in our DFT code (156 atoms): 101 s on one H200.", "single points in HSE06, with the search for lower states, in our DFT code (156 atoms): 31 s on one H200."]}